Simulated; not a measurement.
{"reaction": "[SnF₂(OH)₂(H₂O)₂] + HF ⇌ [SnF₃(OH)(H₂O)₂] + H₂O", "what": "Exchange of hydroxide, oxide or water for HF, to give Sn(IV) with 3 × fluoride, at a net charge of 0", "ligand": {"name": "fluoride", "as_a_neutral_molecule": "HF", "SMILES_without_its_movable_protons,_and_with_its_donors_numbered": "[F-:1]"}, "about": "An equilibrium in water at 25 °C and infinite dilution, of the sort that decides what wet etches, cleans and polishes dissolve and keep in solution. A complex here has one central atom, and is given in its lowest form found, with whatever number of bound waters that has. Ions and ligands are crossed to fill series, so many of these species would really precipitate, polymerise or react further, or form too slowly to be seen, and none of that is considered.", "series": ["Exchange of hydroxide, oxide or water for HF, to give M(IV) with 3 × fluoride, at a net charge of 0", "Exchange of hydroxide, oxide or water for L, with a charge of 0, to give Sn(IV) with 3 × L, at a net charge of 0", "Exchange of hydroxide, oxide or water for HF, to give Sn(IV) with n × fluoride, at a net charge of 0", "Exchange of hydroxide, oxide or water for HF, to give Sn(IV) with 3 × fluoride, at a net charge of q"], "method": {"solvent": "There are two models of the water, both inside a continuum. The fuller one gives each solute 12 explicit outer waters, beyond any that are bound to its centre. The other has no outer waters. The continuum has no hydrogen bonds, and hydrates small or highly charged ions too weakly, so without outer waters a reaction that neutralises charge is often too favourable by many powers of ten.", "structures": "The learned potential OrbMol-v2, with a cheap continuum and corrections from DFT, searched the number of bound waters, the donors, the protons' places, the shape and the conformation. The lowest forms were then relaxed in B3LYP-D4 by PySCF, in C-PCM water with SMD's radii, with def2-SVP on H to F, def2-TZVP on heavier atoms (less the main groups' f functions), and diffuse functions on N, chalcogens and halogens. They were ranked by their free energy in ωB97M-V, the main method, less 8 kJ/mol for each bound water, which is our estimate of its gain from outer waters. The lowest was given outer waters, as were any close second and any likely form with one or two more bound waters, which may last only among outer ones. The lowest of those was then taken, by that method and the potential's vibrations, or by DFT's own where those were in doubt. It's used in every method. The model with no outer waters uses the form from which that cluster was begun, which needn't be its own lowest. Except under its clusters, a species is described below as it is with no outer waters.", "outer_waters": "The learned potential searched about 250 arrangements of the outer waters on that form, and B3LYP-D4 relaxed the whole of the likeliest cluster in which the solute keeps its protons and ligands. Its vibrations are from one-sided differences of DFT's forces, less the potential's estimate of their anharmonic error. A solute X has the chemical potential of X(H₂O)₁₂, less that of (H₂O)₁₂ at a twelfth of the liquid's concentration. One minimum so stands for the liquid's many arrangements. Bound waters may come off as it relaxes, which leaves more than 12 outer ones, and those further ones are subtracted at water's own chemical potential. The solute's conformation isn't searched again among the waters, so it may keep an inner hydrogen bond that they would really open. A free ligand, or an ion with only water's ligands, usually has the mean of two or three independent searches. Any CCSD(T) value with outer waters is ωB97M-V's, plus what CCSD(T) changes in the reaction without them, in which each proton is for this counted as H₃O⁺ less H₂O. There is none if a species has another form among the waters.", "free_energies": "All methods share the terms for nuclear motion: a rigid rotor with B3LYP-D4's unscaled harmonic vibrations, from differences of its forces, with Grimme's free-rotor entropy for modes under about 100 cm⁻¹. Small imaginary wavenumbers, which waters' nearly free turns often give, count as real. The terms include the spin's multiplicity and the symmetry number, which for a complex and its clusters is that of its donors on the nearest ideal polyhedron, halved if it's chiral and its ligand isn't. A linear complex has the whole molecule's, if that is larger. Other forms, conformers and orbital degeneracy aren't counted. Solutes are at 1 mol/L, and water is the pure liquid.", "energies": "Final energies are single points by PySCF, in the def2-TZVPD basis with density fitting, in SMD's continuum of water at 25 °C, with SMD18's radii for Br and I and at least 2 Å for each metal. Elements past Kr have def2's scalar-relativistic core potentials, and there is no other relativity, no spin–orbit coupling and no counterpoise correction. The second continuum is C-PCM, with 1.2 times the van der Waals radii (1.32 Å for H, and at least 2.4 Å for metals) and no surface tensions. The values in a vacuum are on the same structures. There most ions with two or more negative charges don't bind their last electrons, which only the basis holds in. CCSD(T) is a composite estimate of its basis limit in a vacuum, with ωB97M-V's solvation energy added: Hartree–Fock in quadruple zeta, MP2's correlation extrapolated from triple and quadruple zeta (both by PySCF), and Psi4's DLPNO-CCSD(T) less its local MP2 in triple zeta, with its normal cut-offs, but for a tight one on pairs and looser ones on triples. The bases are jun-cc-pV(n+d)Z for H, B to F and Al to Cl, cc-pwCVnZ for the d block, and aug-cc-pwCVnZ less its highest diffuse shell for the heavier p block, with core potentials from Cu on. The d block's outer cores and the heavier p block's d shells are correlated, and other cores are frozen. On 14 small reactions of ours, the local approximation was 0.014 eV (0.6% of their mean size) from canonical CCSD(T) on average, and at most 0.04 eV (3%), and bound every complex a little too weakly.", "water": "With outer waters, a water molecule's chemical potential is the step from (H₂O)₁₂ to (H₂O)₁₃, by the means of about 16 searches of each. Without them, it's that of one molecule in the continuum, at 55.34 mol/L.", "properties": "Charges, spins and Wiberg's bond orders are of ωB97M-V's orbitals in SMD, in intrinsic atomic orbitals that are built on the free atoms' Hartree–Fock orbitals. The frontier levels are that calculation's too, where the lowest empty one is often a diffuse state, and the dipole is about the centre of mass.", "tests": "Of 464 species that were searched again with twice the starts, 13 came out over 14 kJ/mol lower with outer waters, which is 2.5 powers of ten in a constant, and 13 as much higher. The largest fall was 25 kJ/mol. Of 925 searches of outer waters on ions that had several, 1 ended over 25 kJ/mol above their middle one, or the lower of two. Such a stray is left out, but wouldn't be noticed in a complex with a ligand, which nearly always has only one. In 189 reactions with no outer waters, ωB97M-V/def2-QZVPPD was 2.9 kJ/mol from the main method on average (4.2% of their free energies' mean size). In 189 reactions with no outer waters, ωB97M-V by Psi4 was 0.9 kJ/mol from the main method on average (1.3% of their free energies' mean size).", "runs": "The runs below include those on rival forms, whose warnings needn't apply to the forms that are used."}, "results": [{"model": "with 12 outer waters", "equation": "[SnF₂(OH)₂(H₂O)₂] + HF ⇌ [SnF₃(OH)(H₂O)₂] + H₂O", "known_error": "We found too few measured constants of this sort to check it. As a rough guide, this is the check of our binding constants. Against 553 binding constants that were measured, or follow from measured constants, ωB97M-V's values with 12 outer waters were 2.5 powers of ten off on average (50% of their mean size), with a mean error of +1.8.", "scatter": "Independent searches of one solute's outer waters scatter by about 6 kJ/mol, which here is a standard deviation of about 1.5 in the value.", "log₁₀ K of exchange": {"ωB97M-V": 3.7, "PBE0-D3(BJ)": 3.4, "r²SCAN-D4": 2.9, "CCSD(T)": 3.4}, "agreement": "The 4 methods agree in sign, and span 0.8, or 22% of ωB97M-V's value. They share the structures and the model of the water, whose errors aren't in that spread."}, {"model": "with no outer waters", "equation": "[SnF₂(OH)₂(H₂O)₂] + HF ⇌ [SnF₃(OH)(H₂O)₂] + H₂O", "known_error": "We found too few measured constants of this sort to check it. As a rough guide, this is the check of our binding constants. Against 553 binding constants that were measured, or follow from measured constants, ωB97M-V's values with no outer waters were 9.3 powers of ten off on average (185% of their mean size), with a mean error of +9.3.", "log₁₀ K of exchange": {"ωB97M-V": 6.1, "PBE0-D3(BJ)": 5.9, "r²SCAN-D4": 6.5, "LC-ωPBE-D3(BJ)": 6.5, "CCSD(T)": 5.9}, "agreement": "The 5 methods agree in sign, and span 0.6, or 10% of ωB97M-V's value. They share the structures and the model of the water, whose errors aren't in that spread.", "in_another_continuum": {"ωB97M-V in C-PCM": 5.4}}], "free_energy's_parts_kJ_per_mol": {"ωB97M-V energy in a vacuum": -28.0, "ωB97M-V SMD solvation": -19.9, "B3LYP-D4 nuclear motion, with spin and symmetry": 13.1, "total with no outer waters": -34.8, "ωB97M-V change to the model with outer waters": 13.9, "total with 12 outer waters": -20.9}, "species": [{"species": "[SnF₂(OH)₂(H₂O)₂]", "spin": "singlet", "coordination_number": 6, "shape": "octahedral", "opposite_each_other": ["F and H₂O", "F and OH", "H₂O and OH"], "bonds_to_the_centre": [{"donor": "F", "B3LYP-D4_lengths_Å": [1.992, 1.993], "ωB97M-V_bond_orders": [0.49, 0.48]}, {"donor": "OH", "B3LYP-D4_lengths_Å": [2.006, 2.006], "ωB97M-V_bond_orders": [0.62, 0.64]}, {"donor": "H₂O", "B3LYP-D4_lengths_Å": [2.236, 2.246], "ωB97M-V_bond_orders": [0.3, 0.29]}], "ωB97M-V_charges_e": {"Sn": 2.06, "F, on average": -0.67, "OH, on average": -0.56, "H₂O, on average": 0.2}, "most_positive_proton": {"on": "O", "ωB97M-V_charge_e": 0.448, "B3LYP-D4_bond_length_Å": 0.974}, "ωB97M-V_levels_eV": {"highest filled": -11.124, "lowest empty": 0.122}, "ωB97M-V_dipole_D": 14.44, "ωB97M-V_SMD_solvation_energy_kJ_per_mol": -186.8, "CCSD_T1_diagnostic": 0.0142, "B3LYP-D4_zero_point_energy_kJ_per_mol": 206.9, "symmetry_number": 0.5, "searched": {"relaxations by the learned potential": 264, "constitutions ranked by DFT": 12, "forms that DFT began to relax": 8}, "its_clusters_with_outer_waters": [{"hydrogen_bonds_given_to_the_outer_waters": 6, "hydrogen_bonds_taken_from_them": 5, "ωB97M-V_charge_on_them_e": 0.19, "B3LYP-D4_bonds_to_the_centre_Å": {"F": [2.028, 2.031], "OH": [2.021, 2.027], "H₂O": [2.143, 2.16]}, "ωB97M-V_chemical_potential_less_that_with_no_outer_waters_kJ_per_mol": -32.8}]}, {"species": "HF", "spin": "singlet", "most_positive_proton": {"on": "F", "ωB97M-V_charge_e": 0.511, "B3LYP-D4_bond_length_Å": 0.936}, "ωB97M-V_most_negative_donor's_charge_e": -0.51, "ωB97M-V_levels_eV": {"highest filled": -14.327, "lowest empty": 2.126}, "ωB97M-V_dipole_D": 2.17, "ωB97M-V_SMD_solvation_energy_kJ_per_mol": -17.9, "CCSD_T1_diagnostic": 0.01, "B3LYP-D4_zero_point_energy_kJ_per_mol": 23.4, "symmetry_number": 1, "searched": {"relaxations by the learned potential": 88, "constitutions ranked by DFT": 1, "forms that DFT began to relax": 1}, "its_clusters_with_outer_waters": [{"hydrogen_bonds_given_to_the_outer_waters": 1, "hydrogen_bonds_taken_from_them": 2, "ωB97M-V_charge_on_them_e": 0.17, "ωB97M-V_chemical_potential_less_that_with_no_outer_waters_kJ_per_mol": -12.1}, {"hydrogen_bonds_given_to_the_outer_waters": 1, "hydrogen_bonds_taken_from_them": 1, "ωB97M-V_charge_on_them_e": 0.16, "ωB97M-V_chemical_potential_less_that_with_no_outer_waters_kJ_per_mol": -9.1}, {"hydrogen_bonds_given_to_the_outer_waters": 1, "hydrogen_bonds_taken_from_them": 2, "ωB97M-V_charge_on_them_e": 0.17, "ωB97M-V_chemical_potential_less_that_with_no_outer_waters_kJ_per_mol": -8.6}]}, {"species": "[SnF₃(OH)(H₂O)₂]", "spin": "singlet", "coordination_number": 6, "shape": "octahedral", "opposite_each_other": ["F and F", "F and H₂O", "H₂O and OH"], "bonds_to_the_centre": [{"donor": "F", "B3LYP-D4_lengths_Å": [1.979, 1.984, 1.985], "ωB97M-V_bond_orders": [0.5, 0.49, 0.48]}, {"donor": "OH", "B3LYP-D4_lengths_Å": [1.992], "ωB97M-V_bond_orders": [0.66]}, {"donor": "H₂O", "B3LYP-D4_lengths_Å": [2.21, 2.216], "ωB97M-V_bond_orders": [0.32, 0.32]}], "ωB97M-V_charges_e": {"Sn": 2.11, "F, on average": -0.67, "OH": -0.54, "H₂O, on average": 0.21}, "most_positive_proton": {"on": "O", "ωB97M-V_charge_e": 0.453, "B3LYP-D4_bond_length_Å": 0.975}, "ωB97M-V_levels_eV": {"highest filled": -11.408, "lowest empty": 0.045}, "ωB97M-V_dipole_D": 15.12, "ωB97M-V_SMD_solvation_energy_kJ_per_mol": -193.8, "CCSD_T1_diagnostic": 0.0143, "B3LYP-D4_zero_point_energy_kJ_per_mol": 178.6, "symmetry_number": 1, "searched": {"relaxations by the learned potential": 352, "constitutions ranked by DFT": 13, "forms that DFT began to relax": 9}, "other_forms": [{"form": "[SnF₃(OH)(H₂O)₃]", "spin": "singlet", "shape": "pentagonal bipyramidal", "donors": {"F": 3, "OH": 1, "H₂O": 3}, "free_energy_above_it_with_no_outer_waters_kJ_per_mol": {"ωB97M-V": 28.1, "PBE0-D3(BJ)": 34.3, "r²SCAN-D4": 24.1, "LC-ωPBE-D3(BJ)": 37.1}}], "B3LYP-D4_harmonic_wavenumbers_cm⁻¹": "57 106 117 121 128 142 162 176 184 190 194 200 319 344 483 497 526 540 551 585 710 726 885 1576 1583 3703 3709 3776 3781 3781", "B3LYP-D4_atoms_Å": "Sn 0.000 0.000 0.000; F -0.517 0.490 1.853; F 1.909 0.443 0.279; F 0.147 0.033 -1.979; O 0.238 -1.961 0.255; O -0.345 2.160 -0.313; O -2.182 -0.239 -0.300; H -0.617 -2.414 0.338; H -0.835 2.615 0.396; H -0.766 2.418 -1.153; H -2.745 0.482 0.038; H -2.475 -0.411 -1.214", "its_clusters_with_outer_waters": [{"hydrogen_bonds_given_to_the_outer_waters": 4, "hydrogen_bonds_taken_from_them": 4, "ωB97M-V_charge_on_them_e": 0.21, "B3LYP-D4_bonds_to_the_centre_Å": {"F": [2.006, 2.011, 2.011], "OH": [2.01], "H₂O": [2.111, 2.137]}, "ωB97M-V_chemical_potential_less_that_with_no_outer_waters_kJ_per_mol": -37.8}], "the_first_cluster's_B3LYP-D4_atoms_Å": "Sn 0.000 0.000 0.000; F -0.287 0.144 1.985; F 1.712 -0.994 0.352; F 0.409 -0.011 -1.964; O -1.132 -1.643 -0.245; O 1.151 1.766 0.104; O -1.700 1.276 -0.222; H -1.632 -1.855 0.560; H 1.025 2.316 0.951; H 0.961 2.412 -0.654; H -1.575 2.248 0.003; H -2.225 1.215 -1.085; O -0.601 1.903 -3.598; H -0.162 1.148 -3.152; H -1.542 1.763 -3.365; O -3.016 1.030 -2.467; H -3.945 1.305 -2.454; H -3.014 0.035 -2.546; O 0.798 3.404 2.073; H 1.673 3.867 2.159; H 0.507 3.152 2.986; O -2.284 1.481 3.209; H -1.635 0.964 2.682; H -2.674 2.103 2.576; O 3.257 4.516 2.104; H 3.712 3.938 1.433; H 3.738 4.373 2.933; O -2.684 -1.628 -2.474; H -2.148 -1.689 -1.641; H -3.470 -2.171 -2.314; O 4.128 0.256 0.102; H 4.725 -0.192 0.720; H 3.258 -0.182 0.227; O 0.509 3.529 -1.732; H 0.054 3.027 -2.460; H -0.204 3.903 -1.174; O -0.198 2.706 4.517; H -1.034 2.321 4.157; H -0.473 3.480 5.032; O -1.290 3.829 0.376; H -2.018 4.377 0.704; H -0.591 3.833 1.076; O 4.408 3.036 0.157; H 3.977 3.388 -0.657; H 4.248 2.065 0.150; O 3.174 4.147 -2.068; H 2.202 4.031 -1.963; H 3.313 5.106 -2.086"}], "run_times": ["a search by a learned potential (OrbMol-v2, with a cheap continuum), with single points by B3LYP-D4 in C-PCM water in PySCF, 4 runs (2 to 16 atoms): 18 to 122 s each on 8 vCPUs (AMD EPYC).", "relaxation of the likeliest forms by B3LYP-D4 in C-PCM water, in PySCF, 3 runs (13 to 16 atoms): 123 to 387 s each on 8 vCPUs (AMD EPYC, Intel Xeon).", "a search by a learned potential (OrbMol-v2, with a cheap continuum), with single points and forces by B3LYP-D4 in C-PCM water in PySCF, 2 runs (15 to 16 atoms): 92 to 146 s each on 8 vCPUs (Intel Xeon).", "relaxation of the likeliest forms by B3LYP-D4 in C-PCM water, in PySCF, 2 runs (2 to 3 atoms): 16 to 17 s each on 4 vCPUs (AMD EPYC).", "vibrations by B3LYP-D4 in C-PCM water, in PySCF, 3 runs (2 to 12 atoms): 5 to 295 s each on 4 vCPUs (AMD EPYC).", "def2-TZVPD single points in PySCF, in four functionals in SMD water, and in ωB97M-V also in C-PCM and a vacuum, 11 runs (2 to 15 atoms): 9 to 312 s each on 4 vCPUs (AMD EPYC, Intel Xeon).", "vibrations by B3LYP-D4 in C-PCM water, in PySCF, 2 runs (13 to 15 atoms): 119 to 170 s each on 16 vCPUs (AMD EPYC).", "a search of outer waters by a learned potential (OrbMol-v2, with a cheap continuum), 5 runs (38 to 49 atoms): 374 to 795 s each on 32 vCPUs (AMD EPYC, Intel Xeon).", "relaxation with outer waters by B3LYP-D4 in C-PCM water, in PySCF, 5 runs (38 to 49 atoms): 313 to 888 s each on 16 vCPUs (AMD EPYC, Intel Xeon).", "vibrations with outer waters by B3LYP-D4 in C-PCM water, in PySCF, 7 runs (38 to 49 atoms): 856 to 1,579 s each on 32 vCPUs (AMD EPYC).", "def2-TZVPD single points in PySCF, in three functionals in SMD water, 2 runs (48 to 49 atoms): 900 to 941 s each on 16 vCPUs (AMD EPYC).", "def2-TZVPD single points in PySCF, in three functionals in SMD water, 3 runs (38 atoms): 551 to 857 s each on 8 vCPUs (AMD EPYC, Intel Xeon)."]}